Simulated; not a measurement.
{"formula": "La2AuSe", "space_group": "Cmcm", "property": "orbital make-up of the electronic states", "method": {"name": "r²SCAN+rVV10, with Löwdin's projections of the states", "program": "our DFT code", "known_error": "In our tests on 61 crystals, our DFT code and VASP agreed within 0.05 eV on a centre and 1 point on a share nine times in ten, but another choice of orbitals often changes a share by 10 to 60% of itself, and typically moves a centre by 0.1 eV, or by 0.3 for an early metal's d and 0.7 for a metal's p."}, "notes": ["Our DFT code projects the states on free atoms' orbitals, made orthogonal by Löwdin's method, and our own script averages over energy, so counts and shares are approximate.", "A shell's centre is the mean energy of the middle 80% of its filled states, over all its element's atoms, and its marks are the means around their 10% and 90% points. Its count includes its share of the bonds, so a formally empty shell has one too.", "Energies are from the Fermi level, and states are counted down to −12 eV, or −17 for La 5d and Se 4p. A shell may have gaps between its marks, so its centre is a mean and needn't be a level. Weight in a distant band can pull a mark far out, and the centre too.", "Densities of states are of both spins, and are converged to about 5%, except beside narrow peaks and in dips. Those at the Fermi level are averaged over about 0.1 eV, so beside a steep edge they take in its tail.", "The rest of the states lies in shells that aren't named, such as most elements' outer s, or in no orbital, as between the atoms. Most metals' empty p shells aren't projected on, so their neighbours' counts and shares take in part of that weight.", "The d shell of La is wide enough to take in part of the neighbours' states, so its weight in the filled states and at the Fermi level can be too high.", "The f shell of La is empty in the free atom, so its count is mixed in from other states, and its weight in the filled states and at the Fermi level depends much on the projection.", "These states are calculated without spin–orbit coupling, which would split Au 5d and Se 4p."], "structure": {"cell": {"a": 4.112, "b": 24.3, "c": 4.486}, "sites": [["La", "4c", 0, 0.0659, 0.25], ["La", "4c", 0, 0.3146, 0.25], ["Au", "4c", 0, 0.456, 0.25], ["Se", "4c", 0, 0.1902, 0.25]], "relaxed_in": "r²SCAN+rVV10", "starting_structure": "a calculated one from the Alexandria database"}, "values": {"filled_shells": {"La 5d": {"electrons_per_atom": 2.2, "centre_eV": -2.6, "lower_mark_eV": -6.5, "upper_mark_eV": -0.2}, "La 4f": {"electrons_per_atom": 0.2, "centre_eV": -2.42, "lower_mark_eV": -5.0, "upper_mark_eV": -0.2}, "Au 5d": {"electrons_per_atom": 9.5, "centre_eV": -5.03, "lower_mark_eV": -5.7, "upper_mark_eV": -4.2}, "Se 4p": {"electrons_per_atom": 4.4, "centre_eV": -4.29, "lower_mark_eV": -5.1, "upper_mark_eV": -3.6}}, "states_at_the_fermi_level_per_eV_per_atom": 0.58, "mean_states_per_eV_per_atom_in_ranges_from_the_fermi_level": {"−1.5 to 0 eV": 0.5, "−0.3 to 0 eV": 0.73, "0 to 0.3 eV": 0.66, "0 to 1.5 eV": 1.02}, "shares_at_the_fermi_level_percent": {"La 5d": 67, "La 4f": 9, "Se 4p": 3, "Au 5d": 2, "the rest": 18}, "states_at_the_fermi_level_per_eV_per_atom_of_its_element": {"La 5d": 0.78, "La 4f": 0.11, "Au 5d": 0.056, "Se 4p": 0.063}}, "ground_state": {"method": "r²SCAN+rVV10", "program": "our DFT code", "energy_above_hull_meV_per_atom": 39, "magnetic_order": "none"}, "notes_on_the_results": {"notes": ["Within 1.5 eV of the Fermi level the density of states, per eV and atom and averaged over about 0.1 eV, is highest (2.62) at the upper end of that range. Within 1.5 eV of the Fermi level it is lowest (0.071) at the lower end of that range."]}, "run_times": {"this_property": ["Our DFT code, r²SCAN+rVV10 single point with density of states (8 atoms, 648 k-points, 3,840-point k-mesh for the density of states): 58 s on 16 vCPUs (AMD EPYC)."]}}